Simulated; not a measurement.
{"formula": "NiRhZnGa", "space_group": "Pmmm", "property": "orbital make-up of the electronic states", "method": {"name": "r²SCAN, with Löwdin's projections of the states", "program": "our DFT code", "known_error": "In our tests on 61 crystals, our DFT code and VASP agreed within 0.05 eV on a centre and 1 point on a share nine times in ten, but another choice of orbitals often changes a share by 10 to 60% of itself, and typically moves a centre by 0.1 eV, or by 0.3 for an early metal's d and 0.7 for a metal's p."}, "notes": ["Our DFT code projects the states on free atoms' orbitals, made orthogonal by Löwdin's method, and our own script averages over energy, so counts and shares are approximate.", "A shell's centre is the mean energy of the middle 80% of its filled states, over all its element's atoms, and its marks are the means around their 10% and 90% points. Its count includes its share of the bonds, so a formally empty shell has one too.", "In our tests against measurement (in arXiv:1505.05245 and arXiv:2007.11150), r²SCAN put the d states of Zn and Cd 1.6 to 3.2 eV too high.", "Energies are from the Fermi level, and states are counted down to −12 eV, or −17 for Zn 3d, Ga 4s and Ga 4p. A shell may have gaps between its marks, so its centre is a mean and needn't be a level. Weight in a distant band can pull a mark far out, and the centre too.", "Densities of states are of both spins, and are converged to about 5%, except beside narrow peaks and in dips. Those at the Fermi level are averaged over about 0.1 eV, so beside a steep edge they take in its tail.", "The rest of the states lies in shells that aren't named, such as most elements' outer s, or in no orbital, as between the atoms. Most metals' empty p shells aren't projected on, so their neighbours' counts and shares take in part of that weight."], "structure": {"cell": {"a": 3.175, "b": 3.978, "c": 4.012}, "sites": [["Ni", "1a", 0, 0, 0], ["Rh", "1g", 0, 0.5, 0.5], ["Zn", "1f", 0.5, 0.5, 0], ["Ga", "1d", 0.5, 0, 0.5]], "relaxed_in": "r²SCAN", "starting_structure": "a calculated one from the Alexandria database"}, "values": {"filled_shells": {"Ni 3d": {"electrons_per_atom": 9.0, "centre_eV": -1.81, "lower_mark_eV": -3.5, "upper_mark_eV": -1.0}, "Rh 4d": {"electrons_per_atom": 8.6, "centre_eV": -2.89, "lower_mark_eV": -5.5, "upper_mark_eV": -1.1}, "Zn 3d": {"electrons_per_atom": 10.0, "centre_eV": -7.5, "lower_mark_eV": -7.8, "upper_mark_eV": -6.6}, "Ga 4s": {"electrons_per_atom": 1.2, "centre_eV": -7.73, "lower_mark_eV": -9.9, "upper_mark_eV": -3.7}, "Ga 4p": {"electrons_per_atom": 2.5, "centre_eV": -4.45, "lower_mark_eV": -8.0, "upper_mark_eV": -1.5}}, "states_at_the_fermi_level_per_eV_per_atom": 0.24, "mean_states_per_eV_per_atom_in_ranges_from_the_fermi_level": {"−1.5 to 0 eV": 0.95, "−0.3 to 0 eV": 0.35, "0 to 0.3 eV": 0.24, "0 to 1.5 eV": 0.36}, "shares_at_the_fermi_level_percent": {"Rh 4d": 35, "Ni 3d": 25, "Ga 4p": 19, "Ga 4s": 5, "Zn 3d": 1, "the rest": 16}, "states_at_the_fermi_level_per_eV_per_atom_of_its_element": {"Ni 3d": 0.24, "Rh 4d": 0.33, "Zn 3d": 0.008, "Ga 4s": 0.049, "Ga 4p": 0.18}}, "ground_state": {"method": "r²SCAN", "program": "our DFT code", "energy_above_hull_meV_per_atom": 30, "magnetic_order": "none"}, "notes_on_the_results": {"notes": ["Within 1.5 eV of the Fermi level the density of states, per eV and atom and averaged over about 0.1 eV, is highest (2.51) at the lower end of that range. Within 1.5 eV of the Fermi level it is lowest (0.24) at +0.10 eV."]}, "run_times": {"this_property": ["Our DFT code, r²SCAN single point with density of states (4 atoms, 891 k-points, 5,712-point k-mesh for the density of states): 33 s on 4 vCPUs (AMD EPYC)."]}}